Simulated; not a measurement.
{"formula": "Li3Zn2SbO6", "space_group": "C2/m", "property": "point defect", "of": {"defect": "Li on Zn's site"}, "method": {"name": "r²SCAN supercell at one k-point, searched from several starting structures in PBEsol, corrected for its size, and set against HSE06's band edges", "program": "VASP 6.6.1, with our DFT code for the band edges and the permittivity, and pydefect 0.10.1 for the correction", "known_error": "This sort of defect wasn't checked systematically, but donors' levels deeper than 0.1 eV were 0.4 eV from measured ones on average, and anion vacancies' 0.6 eV, and localised holes were up to 0.8 eV too deep; formation energies were 0.5 eV off for Schottky and Frenkel pairs, nearly all in halides, and a like calculation of neutral oxygen vacancies was 0.8 eV off."}, "notes": ["Charges from +1 to −1 were calculated, in a supercell of 96 atoms whose images lie 10.4 Å apart. There, at one mean-value k-point, away from Γ, VASP relaxed nine defect structures with PBEsol, and then, with r²SCAN, the best at each charge that the defect held. A relaxation stops, often at its first step in the second functional, once it is predicted to gain under 4 meV more in the first or 8 meV in the second, and that gain is counted. One that runs out of steps may have up to 50 meV left. The size correction (after Kumagai and Oba) uses a static permittivity of 14 to 25 by axis.", "The remaining notes are on the crystal's structure and ground state.", "The gap in r²SCAN is typically 20 to 30% too narrow, by our tests."], "caution": "Some of these results are doubtful; see the notes after them.", "structure": {"cell": {"a": 5.246, "b": 9.035, "c": 5.181, "beta": 110.21}, "sites": [["Li", "2a", 0, 0, 0], ["Li", "4g", 0, 0.329, 0], ["Zn", "4h", 0, 0.1664, 0.5], ["Sb", "2d", 0, 0.5, 0.5], ["O", "4i", 0.263, 0, 0.7284], ["O", "8j", 0.235, 0.3425, 0.7356]], "relaxed_in": "r²SCAN", "starting_structure": "a calculated one from the Materials Project"}, "values": {"host_band_gap_eV": 4.55, "stable_charges": [0, -1], "further_charges_may_be_stable": true, "transition_levels": [{"charges": "0/-1", "above_valence_band_eV": 1.04, "below_conduction_band_eV": 3.51, "kind": "hole localised at the defect"}], "formation_energy_with_fermi_level_at_valence_band_top_eV": {"+1": 1.38, "0": 0.86, "-1": 1.9}, "formation_energy_with_fermi_level_in_mid_gap_eV": -0.37, "growth_for_these_energies": {"favours_the_defect": "most", "chemical_potentials_from_elements_at_0_K_eV": {"Li": -2.57, "Zn": -2.17}, "in_equilibrium_with": ["the phases into which the crystal would decompose, in its place", "O₂ gas at 1000 K and 1 bar", "solid ZnO from the Materials Project", "solid Li₃SbO₄ from the Materials Project", "solid Li₅SbO₅ from the Materials Project"]}, "opposite_growth": {"chemical_potentials_from_elements_at_0_K_eV": {"Li": -2.18, "Zn": -0.86}, "in_equilibrium_with": ["the phases into which the crystal would decompose, in its place", "solid ZnO from the Materials Project", "solid Li₃SbO₄ from the Materials Project", "solid LiSbO₂ from the Materials Project"], "adds_to_formation_energy_eV": 0.92}, "unpaired_electrons": {"0": 1, "-1": 0}}, "ground_state": {"method": "r²SCAN", "program": "our DFT code", "energy_above_hull_meV_per_atom": 13, "magnetic_order": "none"}, "notes_on_the_results": {"notes": ["Aligned by the mean electrostatic potential, HSE06's valence-band top lies 0.94 eV below r²SCAN's, and its conduction-band bottom 0.28 eV above r²SCAN's, whose gap is 3.33 eV with the supercell's settings. These values leave out spin–orbit coupling, which hardly changes the ground state's gap. Unless it is said below, a deep level stays put while those edges move, so its depth changes by that edge's shift.", "At the level (0/−1) the hole is localised on and around one Zn (one with 6 O neighbours). Its energy is taken from the orbital that it empties, in the distorted cell with that orbital filled, since r²SCAN would spread it out, and moves with the valence-band top from r²SCAN to HSE06. In our tests holes that spread this far over their neighbours came out 0.2 to 0.3 eV too deep in a cell of the usual size. It isn't known whether the defect can turn positive, since no starting structure put a second hole into the first one's distortion.", "At a charge of −1, it has 6 O at 2.13 to 2.19 Å, where Zn had 6 O at 2.11 to 2.14 Å. At a charge of 0 the defect has the localised hole. 34% of its orbital is on one Zn, with 56% in all on four O nearby. The Zn's 6 bonds to O, of 2.08 to 2.15 Å, change by between −0.14 and +0.04 Å.", "At a charge of +1 it or the atoms near it can rearrange, but the best such structure that was found misses being stable by 0.52 eV where it comes nearest: it has 5 O at 1.89 to 2.27 Å, where Zn had 6 O at 2.11 to 2.14 Å (of which 1 O is now 2.36 Å away), and lies 0.3 Å off the site, and 2 O atoms have moved 0.7 Å towards the defect's site, and two O have formed a bond of 1.58 Å.", "These energies put the crystal 13 meV per atom above its competing phases of other formulas, which is within the functional's error, so it is taken as level with them, which narrows the chemical potentials' range or fixes them.", "The following capture's numbers are only for information, and aren't settled, since the carrier is loosely trapped, and in GaN such a one's emission came out 0.8 eV too low. At a charge of 0 the defect can capture an electron from the conduction-band bottom, which frees 3.51 eV. The atoms then move, by 1.8 amu^½ Å in mass-weighted distance, and give 1.10 eV to phonons, so the emission peaks at 2.41 eV. Of that relaxation, 0.44 eV is the correction for the cell's size, mostly for the ions' polarisation beyond it. The motion and its forces are only those within the cell. By the forces that set off that motion, the phonons' mean energy is 66 meV, and so the Huang–Rhys factor is 17. That makes the band 0.63 eV wide at half its height in the cold, and 0.69 eV at 300 K. The two states' parabolas cross 1.3 eV up, which is the classical barrier to capture without light. Any error in HSE06's gap passes into these energies.", "By this method a hole also traps itself in the perfect crystal, by 0.65 eV, so no more than the rest of its depth binds it to the defect.", "O₂ is taken as no richer than at 1000 K and 1 bar, and all else is at 0 K. With the Fermi level less than 2.65 eV below the conduction-band bottom its energy is below zero, so it would form until it had pushed the Fermi level back.", "Only the nearest neighbours are listed, so longer bonds may be left out. HSE06 often makes so wide a gap too narrow, by a few tenths of an eV or, in the widest, by over 2 eV, so levels may lie further from one edge or both than is given, and one just inside the true gap may be missed. The edges' error also passes into the formation energies of charged states, and of those with a shallow or localised carrier."]}, "run_times": {"this_property": ["Our DFT code, r²SCAN single point (12 atoms, 100 k-points): 9 s on 4 vCPUs (AMD EPYC).", "Our DFT code, HSE06 single point with band energies (12 atoms, 40 k-points, bands at 2 k-points): 23 s on 16 vCPUs (AMD EPYC).", "Our DFT code, r²SCAN single point with band energies (12 atoms, 180 k-points, bands at 4 k-points): 12 s on 4 vCPUs (AMD EPYC).", "Our DFT code, r²SCAN DFPT Γ-point phonons, permittivity and Born charges with their ground state (12 atoms, 100 k-points, further k-points of its own for the field's response): 21 s on 16 vCPUs (AMD EPYC).", "pydefect, finite-size charge corrections, 15 runs: 2 to 4 s each on 4 vCPUs (AMD EPYC), summing to 36 s.", "Its runs, timed or not, include those on the perfect crystal, and any on an element, but not those behind its hull of competing phases."]}}